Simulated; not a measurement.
{"formula": "Sr2CaO3", "space_group": "Fddd", "property": "shifts of the vibrations at Γ with pressure", "method": {"name": "harmonic modes at Γ, from force constants by perturbation theory in r²SCAN, in cells with 2% less and more volume, with the shape and atoms relaxed", "program": "The DFT code, with our own scripts for the modes and their slopes", "known_error": "In our tests on 14 insulators without moments, half of 62 measured slopes, all under 10 cm⁻¹ per GPa, were met within 0.4, and nine in ten within 1.1."}, "notes": ["A Grüneisen parameter is −d ln ν/d ln V, and a slope is that times the frequency over the bulk modulus, both at zero pressure and 0 K.", "In our tests, two codes' Grüneisen parameters differed by up to 0.15 for lines above 170 cm⁻¹, and mostly by up to 0.4 for those from 90 to 150, and none under 90 was compared. For a line near 90 cm⁻¹ that pressure softens fast, they were −5.9 and −4.4.", "Polar modes are taken at their transverse frequencies.", "The remaining notes are on the crystal's structure and ground state.", "The gap in r²SCAN is typically 20 to 30% too narrow, by our tests."], "structure": {"origin_choice": 2, "cell": {"a": 7.134, "b": 10.085, "c": 21.387}, "sites": [["Sr", "16g", 0.125, 0.125, 0.041], ["Sr", "16g", 0.125, 0.125, 0.3761], ["Ca", "16g", 0.125, 0.125, 0.5419], ["O", "16e", 0.386, 0.125, 0.125], ["O", "32h", 0.1197, 0.3693, 0.7109]], "relaxed_in": "r²SCAN", "starting_structure": "a calculated one from the Alexandria database"}, "values": {"highest_mode_slope_cm-1_per_GPa": 5.0, "highest_mode_gruneisen_parameter": 1.02, "least_gruneisen_parameter_of_modes_from_50_cm-1": 0.3, "modes": [{"frequency_cm-1": 94, "symmetry": "B3g", "allowed_in": "Raman", "gruneisen_parameter": 2.4, "slope_cm-1_per_GPa": 2.3, "kinetic_energy_and_motion": "Sr 91%"}, {"frequency_cm-1": 97, "symmetry": "B2u", "allowed_in": "infrared", "gruneisen_parameter": 2.9, "slope_cm-1_per_GPa": 2.8, "kinetic_energy_and_motion": "Sr 71%, Ca 24%"}, {"frequency_cm-1": 102, "symmetry": "B2g", "allowed_in": "Raman", "gruneisen_parameter": 0.3, "slope_cm-1_per_GPa": 0.4, "kinetic_energy_and_motion": "Sr 91%"}, {"frequency_cm-1": 107, "symmetry": "B3u", "allowed_in": "infrared", "gruneisen_parameter": 0.5, "slope_cm-1_per_GPa": 0.5, "kinetic_energy_and_motion": "Sr 87%"}, {"frequency_cm-1": 120, "symmetry": "B3g", "allowed_in": "Raman", "gruneisen_parameter": 1.5, "slope_cm-1_per_GPa": 1.8, "kinetic_energy_and_motion": "Sr 95%"}, {"frequency_cm-1": 123, "symmetry": "B3u", "allowed_in": "infrared", "gruneisen_parameter": 1.7, "slope_cm-1_per_GPa": 2.1, "kinetic_energy_and_motion": "Sr 93%"}, {"frequency_cm-1": 124, "symmetry": "B2g", "allowed_in": "Raman", "gruneisen_parameter": 1.9, "slope_cm-1_per_GPa": 2.4, "kinetic_energy_and_motion": "Sr 80%, Ca 19%"}, {"frequency_cm-1": 126, "symmetry": "B2u", "allowed_in": "infrared", "gruneisen_parameter": 1.9, "slope_cm-1_per_GPa": 2.3, "kinetic_energy_and_motion": "Sr 76%, Ca 22%"}, {"frequency_cm-1": 128, "symmetry": "B1g", "allowed_in": "Raman", "gruneisen_parameter": 0.6, "slope_cm-1_per_GPa": 0.7, "kinetic_energy_and_motion": "Sr 94%"}, {"frequency_cm-1": 132, "symmetry": "Ag", "allowed_in": "Raman", "gruneisen_parameter": 1.8, "slope_cm-1_per_GPa": 2.4, "kinetic_energy_and_motion": "Sr 95%"}, {"frequency_cm-1": 132, "symmetry": "Au", "allowed_in": "neither Raman nor infrared", "gruneisen_parameter": 1.8, "slope_cm-1_per_GPa": 2.4, "kinetic_energy_and_motion": "Sr 95%"}, {"frequency_cm-1": 142, "symmetry": "B2g", "allowed_in": "Raman", "gruneisen_parameter": 1.4, "slope_cm-1_per_GPa": 2.0, "kinetic_energy_and_motion": "Sr 79%, Ca 20%"}, {"frequency_cm-1": 142, "symmetry": "B3u", "allowed_in": "infrared", "gruneisen_parameter": 1.6, "slope_cm-1_per_GPa": 2.3, "kinetic_energy_and_motion": "Sr 73%, Ca 25%"}, {"frequency_cm-1": 151, "symmetry": "B3g", "allowed_in": "Raman", "gruneisen_parameter": 0.8, "slope_cm-1_per_GPa": 1.3, "kinetic_energy_and_motion": "Sr 66%, Ca 28%"}, {"frequency_cm-1": 154, "symmetry": "B1u", "allowed_in": "infrared", "gruneisen_parameter": 1.8, "slope_cm-1_per_GPa": 2.8, "kinetic_energy_and_motion": "Sr 67%, Ca 33%"}, {"frequency_cm-1": 154, "symmetry": "B1g", "allowed_in": "Raman", "gruneisen_parameter": 1.7, "slope_cm-1_per_GPa": 2.6, "kinetic_energy_and_motion": "Sr 83%"}, {"frequency_cm-1": 159, "symmetry": "B3g", "allowed_in": "Raman", "gruneisen_parameter": 1.2, "slope_cm-1_per_GPa": 1.9, "kinetic_energy_and_motion": "Sr 97%"}, {"frequency_cm-1": 163, "symmetry": "Au", "allowed_in": "neither Raman nor infrared", "gruneisen_parameter": 1.3, "slope_cm-1_per_GPa": 2.2, "kinetic_energy_and_motion": "Sr 89%"}, {"frequency_cm-1": 180, "symmetry": "Ag", "allowed_in": "Raman", "gruneisen_parameter": 1.11, "slope_cm-1_per_GPa": 2.0, "kinetic_energy_and_motion": "Sr 97%"}, {"frequency_cm-1": 187, "symmetry": "B3u", "allowed_in": "infrared", "gruneisen_parameter": 1.36, "slope_cm-1_per_GPa": 2.5, "kinetic_energy_and_motion": "Ca 69%, Sr 27%"}, {"frequency_cm-1": 188, "symmetry": "B2u", "allowed_in": "infrared", "gruneisen_parameter": 1.12, "slope_cm-1_per_GPa": 2.1, "kinetic_energy_and_motion": "Sr 87%"}, {"frequency_cm-1": 191, "symmetry": "B1g", "allowed_in": "Raman", "gruneisen_parameter": 1.91, "slope_cm-1_per_GPa": 3.7, "kinetic_energy_and_motion": "Ca 81%"}, {"frequency_cm-1": 195, "symmetry": "B2g", "allowed_in": "Raman", "gruneisen_parameter": 1.89, "slope_cm-1_per_GPa": 3.7, "kinetic_energy_and_motion": "Sr 64%, Ca 33%"}, {"frequency_cm-1": 199, "symmetry": "B2u", "allowed_in": "infrared", "gruneisen_parameter": 2.03, "slope_cm-1_per_GPa": 4.1, "kinetic_energy_and_motion": "Ca 56%, Sr 41%"}, {"frequency_cm-1": 205, "symmetry": "B1u", "allowed_in": "infrared", "gruneisen_parameter": 1.56, "slope_cm-1_per_GPa": 3.2, "kinetic_energy_and_motion": "Sr 54%, O 27%, Ca 19%"}, {"frequency_cm-1": 211, "symmetry": "B3u", "allowed_in": "infrared", "gruneisen_parameter": 3.02, "slope_cm-1_per_GPa": 6.4, "kinetic_energy_and_motion": "O 82%, Sr 15%; stretches Sr–O and Ca–O"}, {"frequency_cm-1": 213, "symmetry": "B3g", "allowed_in": "Raman", "gruneisen_parameter": 2.76, "slope_cm-1_per_GPa": 5.9, "kinetic_energy_and_motion": "Ca 78%; stretches Ca–O"}, {"frequency_cm-1": 216, "symmetry": "Au", "allowed_in": "neither Raman nor infrared", "gruneisen_parameter": 2.07, "slope_cm-1_per_GPa": 4.5, "kinetic_energy_and_motion": "Ca 76%; stretches Ca–O"}, {"frequency_cm-1": 217, "symmetry": "B2u", "allowed_in": "infrared", "gruneisen_parameter": 2.61, "slope_cm-1_per_GPa": 5.7, "kinetic_energy_and_motion": "O 81%, Sr 17%; stretches Sr–O"}, {"frequency_cm-1": 218, "symmetry": "B2g", "allowed_in": "Raman", "gruneisen_parameter": 2.72, "slope_cm-1_per_GPa": 6.0, "kinetic_energy_and_motion": "Ca 50%, Sr 40%; stretches Ca–O"}, {"frequency_cm-1": 224, "symmetry": "B1u", "allowed_in": "infrared", "gruneisen_parameter": 2.87, "slope_cm-1_per_GPa": 6.5, "kinetic_energy_and_motion": "O 56%, Ca 32%; stretches Ca–O"}, {"frequency_cm-1": 229, "symmetry": "B3u", "allowed_in": "infrared", "gruneisen_parameter": 2.84, "slope_cm-1_per_GPa": 6.5, "kinetic_energy_and_motion": "O 87%; stretches Ca–O and Sr–O"}, {"frequency_cm-1": 231, "symmetry": "B3g", "allowed_in": "Raman", "gruneisen_parameter": 2.62, "slope_cm-1_per_GPa": 6.1, "kinetic_energy_and_motion": "O 91%; stretches Sr–O and Ca–O"}, {"frequency_cm-1": 233, "symmetry": "Ag", "allowed_in": "Raman", "gruneisen_parameter": 2.47, "slope_cm-1_per_GPa": 5.8, "kinetic_energy_and_motion": "Ca 78%, O 15%; stretches Ca–O"}, {"frequency_cm-1": 247, "symmetry": "B2u", "allowed_in": "infrared", "gruneisen_parameter": 2.32, "slope_cm-1_per_GPa": 5.8, "kinetic_energy_and_motion": "O 73%; stretches Sr–O and Ca–O"}, {"frequency_cm-1": 248, "symmetry": "B3g", "allowed_in": "Raman", "gruneisen_parameter": 2.57, "slope_cm-1_per_GPa": 6.4, "kinetic_energy_and_motion": "O 62%, Ca 26%; stretches Ca–O and Sr–O"}, {"frequency_cm-1": 249, "symmetry": "B2g", "allowed_in": "Raman", "gruneisen_parameter": 2.24, "slope_cm-1_per_GPa": 5.6, "kinetic_energy_and_motion": "Ca 40%, O 34%, Sr 25%; stretches Ca–O"}, {"frequency_cm-1": 253, "symmetry": "B3u", "allowed_in": "infrared", "gruneisen_parameter": 2.19, "slope_cm-1_per_GPa": 5.6, "kinetic_energy_and_motion": "O 99%; stretches Sr–O and Ca–O"}, {"frequency_cm-1": 255, "symmetry": "B1g", "allowed_in": "Raman", "gruneisen_parameter": 2.02, "slope_cm-1_per_GPa": 5.2, "kinetic_energy_and_motion": "O 96%; stretches Sr–O"}, {"frequency_cm-1": 259, "symmetry": "B2u", "allowed_in": "infrared", "gruneisen_parameter": 1.96, "slope_cm-1_per_GPa": 5.1, "kinetic_energy_and_motion": "O 52%, Ca 32%, Sr 16%; stretches Ca–O"}, {"frequency_cm-1": 261, "symmetry": "B2g", "allowed_in": "Raman", "gruneisen_parameter": 1.82, "slope_cm-1_per_GPa": 4.8, "kinetic_energy_and_motion": "O 87%; stretches Ca–O and Sr–O"}, {"frequency_cm-1": 264, "symmetry": "Ag", "allowed_in": "Raman", "gruneisen_parameter": 2.07, "slope_cm-1_per_GPa": 5.5, "kinetic_energy_and_motion": "O 100%; stretches Sr–O and Ca–O"}, {"frequency_cm-1": 269, "symmetry": "Au", "allowed_in": "neither Raman nor infrared", "gruneisen_parameter": 1.95, "slope_cm-1_per_GPa": 5.3, "kinetic_energy_and_motion": "O 95%; stretches Sr–O and Ca–O"}, {"frequency_cm-1": 273, "symmetry": "B3u", "allowed_in": "infrared", "gruneisen_parameter": 1.44, "slope_cm-1_per_GPa": 4.0, "kinetic_energy_and_motion": "Ca 61%, Sr 32%"}, {"frequency_cm-1": 279, "symmetry": "B2g", "allowed_in": "Raman", "gruneisen_parameter": 1.87, "slope_cm-1_per_GPa": 5.3, "kinetic_energy_and_motion": "O 85%; stretches Sr–O"}, {"frequency_cm-1": 284, "symmetry": "B3g", "allowed_in": "Raman", "gruneisen_parameter": 1.01, "slope_cm-1_per_GPa": 2.9, "kinetic_energy_and_motion": "O 47%, Ca 36%, Sr 17%"}, {"frequency_cm-1": 286, "symmetry": "B1u", "allowed_in": "infrared", "gruneisen_parameter": 1.81, "slope_cm-1_per_GPa": 5.2, "kinetic_energy_and_motion": "O 99%; stretches Sr–O"}, {"frequency_cm-1": 286, "symmetry": "B2u", "allowed_in": "infrared", "gruneisen_parameter": 1.19, "slope_cm-1_per_GPa": 3.4, "kinetic_energy_and_motion": "O 80%"}, {"frequency_cm-1": 289, "symmetry": "B1g", "allowed_in": "Raman", "gruneisen_parameter": 1.82, "slope_cm-1_per_GPa": 5.3, "kinetic_energy_and_motion": "O 98%; stretches Sr–O"}, {"frequency_cm-1": 300, "symmetry": "Au", "allowed_in": "neither Raman nor infrared", "gruneisen_parameter": 1.21, "slope_cm-1_per_GPa": 3.6, "kinetic_energy_and_motion": "O 99%; stretches Sr–O"}, {"frequency_cm-1": 303, "symmetry": "B2g", "allowed_in": "Raman", "gruneisen_parameter": 0.94, "slope_cm-1_per_GPa": 2.9, "kinetic_energy_and_motion": "O 85%"}, {"frequency_cm-1": 313, "symmetry": "Ag", "allowed_in": "Raman", "gruneisen_parameter": 0.91, "slope_cm-1_per_GPa": 2.9, "kinetic_energy_and_motion": "O 86%; stretches Sr–O"}, {"frequency_cm-1": 314, "symmetry": "B3g", "allowed_in": "Raman", "gruneisen_parameter": 0.94, "slope_cm-1_per_GPa": 3.0, "kinetic_energy_and_motion": "O 84%; stretches Sr–O"}, {"frequency_cm-1": 323, "symmetry": "B3g", "allowed_in": "Raman", "gruneisen_parameter": 1.4, "slope_cm-1_per_GPa": 4.5, "kinetic_energy_and_motion": "O 95%; stretches Sr–O"}, {"frequency_cm-1": 325, "symmetry": "B2g", "allowed_in": "Raman", "gruneisen_parameter": 1.49, "slope_cm-1_per_GPa": 4.9, "kinetic_energy_and_motion": "O 98%; stretches Sr–O"}, {"frequency_cm-1": 327, "symmetry": "B2u", "allowed_in": "infrared", "gruneisen_parameter": 1.35, "slope_cm-1_per_GPa": 4.4, "kinetic_energy_and_motion": "O 89%; stretches Sr–O"}, {"frequency_cm-1": 330, "symmetry": "B3u", "allowed_in": "infrared", "gruneisen_parameter": 1.37, "slope_cm-1_per_GPa": 4.6, "kinetic_energy_and_motion": "O 92%; stretches Sr–O"}, {"frequency_cm-1": 336, "symmetry": "B2u", "allowed_in": "infrared", "gruneisen_parameter": 1.31, "slope_cm-1_per_GPa": 4.4, "kinetic_energy_and_motion": "O 97%; stretches Sr–O"}, {"frequency_cm-1": 345, "symmetry": "B1g", "allowed_in": "Raman", "gruneisen_parameter": 1.57, "slope_cm-1_per_GPa": 5.4, "kinetic_energy_and_motion": "O 100%; stretches Sr–O"}, {"frequency_cm-1": 346, "symmetry": "B1u", "allowed_in": "infrared", "gruneisen_parameter": 1.56, "slope_cm-1_per_GPa": 5.4, "kinetic_energy_and_motion": "O 100%; stretches Sr–O"}, {"frequency_cm-1": 356, "symmetry": "B2g", "allowed_in": "Raman", "gruneisen_parameter": 0.72, "slope_cm-1_per_GPa": 2.6, "kinetic_energy_and_motion": "O 86%; stretches Sr–O"}, {"frequency_cm-1": 373, "symmetry": "B1u", "allowed_in": "infrared", "gruneisen_parameter": 1.23, "slope_cm-1_per_GPa": 4.6, "kinetic_energy_and_motion": "O 99%; stretches Sr–O"}, {"frequency_cm-1": 381, "symmetry": "Ag", "allowed_in": "Raman", "gruneisen_parameter": 1.21, "slope_cm-1_per_GPa": 4.6, "kinetic_energy_and_motion": "O 99%; stretches Sr–O"}, {"frequency_cm-1": 418, "symmetry": "Au", "allowed_in": "neither Raman nor infrared", "gruneisen_parameter": 1.12, "slope_cm-1_per_GPa": 4.7, "kinetic_energy_and_motion": "O 99%; stretches Sr–O and Ca–O"}, {"frequency_cm-1": 424, "symmetry": "Ag", "allowed_in": "Raman", "gruneisen_parameter": 1.1, "slope_cm-1_per_GPa": 4.7, "kinetic_energy_and_motion": "O 100%; stretches Sr–O"}, {"frequency_cm-1": 438, "symmetry": "B1g", "allowed_in": "Raman", "gruneisen_parameter": 1.13, "slope_cm-1_per_GPa": 5.0, "kinetic_energy_and_motion": "O 97%; stretches Sr–O"}, {"frequency_cm-1": 443, "symmetry": "B1u", "allowed_in": "infrared", "gruneisen_parameter": 1.11, "slope_cm-1_per_GPa": 4.9, "kinetic_energy_and_motion": "O 100%; stretches Sr–O"}, {"frequency_cm-1": 458, "symmetry": "B1g", "allowed_in": "Raman", "gruneisen_parameter": 1.06, "slope_cm-1_per_GPa": 4.9, "kinetic_energy_and_motion": "O 89%; stretches Sr–O"}, {"frequency_cm-1": 486, "symmetry": "Au", "allowed_in": "neither Raman nor infrared", "gruneisen_parameter": 1.02, "slope_cm-1_per_GPa": 5.0, "kinetic_energy_and_motion": "O 84%; stretches Sr–O"}], "bulk_modulus_GPa": 99, "percent_change_of_axes_for_1_percent_of_volume": {"a": 0.33, "b": 0.33, "c": 0.33}}, "ground_state": {"method": "r²SCAN", "program": "dft", "energy_above_hull_meV_per_atom": 26, "magnetic_order": "none"}, "notes_on_the_results": {"notes": ["A separate calculation of its harmonic spectrum, by frozen waves, found no imaginary mode at its own wavevectors."]}, "run_times": {"this_property": ["r²SCAN relaxation in a fixed cell, 6 runs (24 atoms, 96 k-points): from 12 s (1 step) to 23 s (3 steps) on 16 vCPUs (AMD EPYC), summing to 1.8 min.", "r²SCAN DFPT Γ-point phonons with their ground state, 3 runs (24 atoms, 32 k-points): 27 to 52 s each on 16 vCPUs, summing to 1.8 min.", "Together these used 58 vCPU-minutes."]}}